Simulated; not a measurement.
{"formula": "ScFe6Ge6", "space_group": "P6/mmm", "property": "phonon-limited electrical resistivity", "method": {"name": "An attempt at harmonic phonons and their coupling to each spin's electrons by linear response in PBEsol, without spin–orbit coupling, and then at the Boltzmann equation with the spins held as they came out, whose result our own script scales to the converged plasma energies", "program": "dft"}, "notes": ["Magnons and disorder of the spins are left out. They add to the resistivity and mix the two spins' currents, the more so the nearer the ordering temperature is, which isn't calculated here.", "These numbers are for spins that are held in order, which can itself make directions differ. If the real crystal orders only below 300 K, or not at all, then at 300 K its current isn't polarised, and any disordered moments may scatter more than the phonons do.", "It's in PBEsol since the DFT code's linear response in r²SCAN doesn't take magnets.", "The remaining notes are on the crystal's structure and ground state.", "r²SCAN can give a metal moments that are too large, or that the real one lacks, and can choose the wrong order."], "caution": "Some of these results are doubtful; see the notes after them.", "structure": {"cell": {"a": 5.065, "c": 8.101}, "sites": [["Sc", "1a", 0, 0, 0], ["Fe", "6i", 0.5, 0, 0.2491], ["Ge", "2c", "1/3", "2/3", 0], ["Ge", "2d", "1/3", "2/3", 0.5], ["Ge", "2e", 0, 0, 0.3414]], "relaxed_in": "r²SCAN", "starting_structure": "a calculated one from the Materials Project"}, "values": {"resistivity_300K_microohm_cm": null}, "measured": ["The measured Néel temperature is 487 K, on a polycrystal (quoted by Lee et al., arXiv:2606.16245, 2026)."], "ground_state": {"method": "r²SCAN", "program": "dft", "energy_above_hull_meV_per_atom": 0, "magnetic_order": "antiferromagnetic"}, "notes_on_the_results": {"notes": ["No value is given. PBEsol loses or turns 41% of its moments, so the response would be of another state than the ground state's. Either state may be the real one.", "The run's numbers follow all the same. They may be far off.", "The DFT code relaxed the crystal again in PBEsol, starting from the ground state's magnetic order, where its volume is 6.2% smaller. The moments within its atoms' spheres are 40% below the ground state's. Linear response gave its harmonic phonons and their coupling to each spin's electrons, on a mesh that stands for a supercell 15 Å wide.", "With the spins held as they came out, the Boltzmann equation gives a perfect crystal 134 μΩ cm from phonons at 300 K, as the inverse of its mean conductivity. It is 131 in the plane of a and b, and 139 along c. The mean free path, weighted by the current, is 1.69 nm. That is so short that a real crystal's resistivity would begin to saturate.", "Carriers, in PBEsol: those of each spin have a plasma energy of 1.65 eV and 0.36 states per eV per atom, with λ = 0.63 and λ_tr = 0.68. λ_tr counts each collision by how much it turns the current.", "The two spins conduct alike along every direction, so the current isn't polarised.", "By Drude's formula, the resistivity is scaled from the plasma energies on the Fermi surface's mesh to the converged ones. On half as many points along each axis of that mesh, it differs by up to 3%. For any spin that carries much of the current, the full mesh's density of states is within 3% of the converged one. The phonons' own mesh wasn't refined. At q = (0.5, 0, 0) and q = (0.5, 0, 0.5) in the reciprocal axes of the cell that is given, where a distortion would double the primitive cell, the phonons are merely interpolated, so an instability there could be missed."], "on_the_method": {"known_error": "It leaves out magnons and disorder of the spins, and in our tests it gave 0.24 to 0.79 times the measured resistivities of seven magnets that are ordered at 300 K, and Fe's current a polarisation of 21%, against 77% measured in a film (arXiv:2412.20531). Those runs had passed the checks that this one failed."}}, "run_times": {"this_property": ["PBEsol single point, 2 runs (13 atoms, spin-polarised): 16 s (75 k-points) and 57 s (700 k-points) on 4 vCPUs (AMD EPYC).", "PBEsol relaxation (13 atoms, 320 k-points, spin-polarised, 6 steps): 18 s on 16 vCPUs (AMD EPYC).", "PBEsol DFPT electron–phonon coupling with its ground state and Boltzmann resistivity (13 atoms, 144 k-points, 18-point q-mesh, 3,888-point fine k- and q-mesh, spin-polarised): 60 min on 60 vCPUs (AMD EPYC).", "Together these used 60 vCPU-hours."]}}